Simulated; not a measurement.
{"formula": "Nb2Ni3S8", "space_group": "Pbam", "property": "relaxed structure and formation energy", "method": {"name": "r²SCAN", "program": "dft", "known_error": "On compounds other than oxides and halides in our tests, it missed measured formation enthalpies by 0.06 eV per atom and volumes by 1.6% on average. Its competing phases and elements may have used any of our builds. Put on one zero, their energies agreed within 0.13 meV per atom in nine of ten, but about one magnetic run in fifty ended in another state."}, "notes": ["The hull is built from a list of measured and predicted phases of these elements, in the same method. Most of those were relaxed by a learned potential and then loosely by DFT, which in a few left the potential's cell as it was.", "In our tests the cohesive energies of 22 transition metals missed by 0.4 eV per atom on average, and a compound carries its elements' errors in proportion.", "A label such as Ni1 counts that element's sites, in the structure's order.", "The formation energy is relative to ferromagnetic fcc Ni, bcc Nb and orthorhombic S₈.", "Our list of phases has no other structure of this formula, so none was compared."], "caution": "Some of these results are doubtful; see the notes after them.", "values": {"formation_energy_eV_per_atom": -0.862, "energy_above_hull_meV_per_atom": 0, "cohesive_energy_eV_per_atom": 4.74, "band_gap_eV": 0.49, "gap_is_direct": false, "least_direct_gap_eV": 0.64, "density_g_per_cm3": 4.18, "volume_Å3_per_atom": 18.91, "magnetic_order": "none", "dimensions_of_bonding": 3, "is_polar": false, "nearest_neighbours_Å": {"Ni–S": 2.2, "Nb–S": 2.41}, "neighbours": {"Ni1": "4 S (2 at 2.20 and 2 at 2.21 Å) and 4 Nb at 3.13 Å [NiS₄ square, angles 86 to 94°]", "Ni2": "5 S (4 at 2.24 and 1 at 2.32 Å) and 2 Nb at 2.83 Å [NiS₅ square pyramid]", "Nb": "6 S at 2.41 to 2.49 Å and 4 Ni (2 at 2.83 and 2 at 3.13 Å) [NbS₆ trigonal prism]", "S1": "2 Ni at 2.21 and 2.32 Å and 2 Nb at 2.49 Å", "S2": "1 Ni at 2.20 Å and 2 Nb at 2.46 Å", "S3 and S4": "2 Ni at 2.24 Å and 1 Nb at 2.41 to 2.43 Å"}, "shortest_distances_of_other_pairs_Å": {"Ni–Ni": 3.33, "Nb–Nb": 3.33}, "lowest_mixture_of_other_formulas": [{"formula": "NiNb4S8", "space_group": "P6_3/mmc", "share_of_atoms": 0.5, "formation_energy_eV_per_atom": -1.204, "structure_is_from": "the Materials Project"}, {"formula": "Ni3S4", "space_group": "Fd-3m", "share_of_atoms": 0.269, "formation_energy_eV_per_atom": -0.484, "structure_is_from": "the Materials Project"}, {"formula": "NiS2", "space_group": "Pa-3", "share_of_atoms": 0.231, "formation_energy_eV_per_atom": -0.429, "structure_is_from": "the Materials Project"}], "energy_above_that_mixture_meV_per_atom": -30}, "structure": {"cell": {"a": 10.369, "b": 14.232, "c": 3.332}, "sites": [["Ni", "2a", 0, 0, 0], ["Ni", "4g", 0.1482, 0.267, 0], ["Nb", "4h", 0.1878, 0.8742, 0.5], ["S", "4g", 0.0138, 0.8451, 0], ["S", "4g", 0.2119, 0.0004, 0], ["S", "4h", 0.0791, 0.3594, 0.5], ["S", "4h", 0.2326, 0.7079, 0.5]], "relaxed_in": "r²SCAN", "before_relaxation": {"source": "a calculated one from the Open Quantum Materials Database", "space_group": "Pbam", "cell": {"a": 10.138, "b": 14.159, "c": 3.351}, "sites": [["Ni", "2a", 0, 0, 0], ["Ni", "4g", 0.1295, 0.274, 0], ["Nb", "4h", 0.2005, 0.8816, 0.5], ["S", "4g", 0.0259, 0.8444, 0], ["S", "4g", 0.2184, 0.0096, 0], ["S", "4h", 0.0587, 0.3673, 0.5], ["S", "4h", 0.2488, 0.7139, 0.5]]}}, "notes_on_the_results": {"notes": ["DFT reaches this structure both by itself and after a learned potential has taken the relaxation's first steps. No distortion of lower symmetry was looked for, except any that an order of spins or orbitals brings, so the crystal may be unstable against one.", "With a gap as narrow as this crystal's, r²SCAN can put the wrong valley lowest, as it does in Ge.", "Through its 4 S, Ni1 shares edges with 4 Nb, and corners with 2 Ni (Ni–S–Ni 130°). Through its 5 S, Ni2 shares edges with 2 Ni and 2 Nb, and corners with 1 Ni (Ni–S–Ni 130°) and 2 Nb. Through its 6 S, Nb shares edges with 4 Ni and 2 Nb, and corners with 2 Ni.", "The relaxed crystal is itself among the listed phases, one built by analogy with a form of Ta₂Ni₃S₈.", "No lower state came from starting with parallel spins.", "The band gap is indirect, from the zone-boundary point k = (0, 0.5, 0) to the zone-boundary point k = (0, 0, 0.5). The least direct gap lies at Γ. Here k is in the reciprocal axes of the conventional cell.", "In r²SCAN, a gap as narrow as this crystal's is often half the real one, or less."]}, "run_times": {"relaxation_and_ground_state": ["The learned potential PET-OMat, first guess at the structure, which DFT may not use (26 atoms): 15 s on 4 vCPUs (AMD EPYC).", "r²SCAN single point, 4 runs (26 atoms, 24 k-points): from 14 s (light settings) to 35 s (spin-polarised) on 4 vCPUs (AMD EPYC), summing to 1.7 min.", "r²SCAN single point, 3 runs (26 atoms): from 10 s (84 k-points) to 15 s (96 k-points) on 16 vCPUs (AMD EPYC), summing to 37 s.", "r²SCAN relaxation, 2 runs (26 atoms, 6 steps): 16 s (40 k-points) and 19 s (24 k-points) on 16 vCPUs (AMD EPYC).", "r²SCAN single point with band energies, 3 runs (26 atoms, 60 k-points): from 11 s (bands at 40 k-points) to 25 s (bands at 87 k-points) on 16 vCPUs (AMD EPYC), summing to 50 s.", "Together these used 40 vCPU-minutes."]}}